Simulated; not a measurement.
{"material": "amorphous SiO₂/largely crystalline HfO₂ with an oxide layer of 50% Dy and 50% In, at 3.6×10¹⁴ cations/cm²", "family": "thinner and thicker dipole layers between amorphous silica and largely crystalline hafnia", "design": {"dopant": "Dy", "codopant": "In", "share": 50, "cations": 4}, "added_cations_1e14_per_cm2": {"Dy": 1.81, "In": 1.81}, "method": "Learned potentials made this structure. NEP89 quenched the two films, and PET-MAD relaxed them, and then, with every mass set to 25 u, melted the middle of the stack at 5000 K, held it at 3200 K for 4.5 ps, cooled it to 1400 K in 9 ps and then to 100 K, and relaxed it. r²SCAN in our DFT code at 500 eV (PAW, Γ point, dipole correction) then relaxed it for up to 12 steps, towards 0.12 eV/Å. Atoms tagged 0 stayed where the potentials put them, and those tagged 2 moved as one body. The undoped stacks' and crystalline oxides' values were calculated beforehand in our DFT code, with the same PAW files. A threshold shift is the vacuum step of a blank, which is the same stack with a layer of HfO₂, less this stack's. The learned potential is poor for open 4f shells, so it melted Y in place of Dy, and only the DFT relaxation tells the two apart. There Dy is trivalent, with its 4f electrons held in the core, so their levels are left out of the gap. The blank's layer has as many cations as this one. What HSE06 adds to the blank is taken from a blank with eight. No cell was tested for whether bonds still join the silica to the hafnia.", "check_against_measurements": "At this dose the method failed its check. With La, Al and Y, mean shifts from the blank were 0.165 V off, where predicting no shift gives 0.166, though the three came out in the measured order. From the stack with no layer, which wasn't the check's zero, they were 0.05 V off. The measured values were interpolated or scaled from other doses, and the other elements and quantities are unchecked at this one. Measured with Dy alone, in other stacks: about −0.25 V from a 1 nm cap, of which an unknown share reached the interface (Van Elshocht et al., Journal of Vacuum Science and Technology B 27, 209, 2009). No measured shift was compared for In.", "limits": "There is no silicon channel, gate metal or fixed charge, and the layer was put at the interface by hand. The potentials have no explicit long-range electrostatics. PET-MAD's energies favour large dipoles more than r²SCAN's do, so it probably exaggerates differences between layers. The slab's free faces can set its gap. The melt's height is fixed by an assumed volume for each oxide, which the added thickness mostly repeats.", "note": "This is one small glass. Its step scatters from glass to glass by 0.6 to 1.2 V, depending on the layer, so only the mean of many is a prediction. A state's shares are as our DFT code divides it among the atoms, and another division would give other shares.", "caution": "Some of these results are doubtful; see the notes after them.", "zero_of_the_shifts": "The blank only adds HfO₂ to HfO₂, which should shift nothing, yet its vacuum step lies 0.21 ± 0.05 V from that of the stack with no layer, for an unknown cause. So the zero of these shifts is unsure by about that much, and those from the blank were mostly more negative than the measured ones. This layer's mean shift is negative from the blank and positive from the stack with no layer, so the calculation doesn't show which way it moves a threshold.", "threshold_shift_of_all_cells_V": {"mean": -0.118, "standard_error": 0.064, "cells": 128, "mean_from_the_stack_with_no_layer": 0.095}, "r2SCAN": {"vacuum_step_hafnia_less_silica_eV": -1.723, "slab_gap_eV": 4.006, "highest_filled_state_shares": {"O": 0.95, "Si": 0.02, "Hf": 0.0, "Dy": 0.01, "In": 0.01}, "lowest_empty_state_shares": {"O": 0.54, "Si": 0.02, "Hf": 0.15, "Dy": 0.02, "In": 0.27}, "threshold_shift_V": 0.085, "largest_force_left_eV_per_angstrom": 0.114, "dopants": {"Dy": {"effective_coordination_number": 5.54, "oxygen_bond_angstrom": 2.3, "share_of_its_oxygens_on_Si": 0.5, "share_of_its_oxygens_on_Hf": 0.5}, "In": {"effective_coordination_number": 4.68, "oxygen_bond_angstrom": 2.135, "share_of_its_oxygens_on_Si": 0.33, "share_of_its_oxygens_on_Hf": 0.56}}, "Si_O_Si_bridges": 43, "oxygens_on_one_Si": 10, "O_O_bonds": 0}, "HSE06_on_that_structure": {"vacuum_step_hafnia_less_silica_eV": -1.85, "slab_gap_eV": 5.113}, "structure_from_the_learned_potentials": {"cell_angstrom": [10.5, 10.5, 28.0], "elements": "O O Si O Si O Si O O O O Si O Si O O Si O O O O O O Si O O O O Si O O O Si Si Si O O Si O O Si O Si O O Si Si O O Si O Si Si O Si Si O O O O O O O O O O O Si O O Si Si O O Hf Hf O O O Hf Hf O O O O Hf Hf O Hf O Hf Hf O O O O O O O Hf Hf O O O O O O O O O Hf Hf O O O Hf Hf O O Hf O Hf O O O O Hf O Hf Hf O Hf Hf O O O O O Hf O Hf O O O O Dy In O O O In O O Dy", "tags": "0000110011101101010100000011000010000101101100111010111101000110010010101112212211121221222121112122111121111221121212222122211122211222121212211111111111", "positions_angstrom": [[2.664, 7.051, 7.514], [5.564, 3.476, 7.985], [6.219, 0.589, 7.015], [2.446, 10.055, 8.925], [4.16, 4.326, 11.816], [9.81, 0.027, 9.42], [6.163, 3.412, 6.484], [1.375, 8.033, 5.481], [7.978, 9.459, 12.898], [6.643, 6.532, 10.047], [10.057, 9.577, 14.454], [8.824, 4.387, 7.302], [4.851, 5.892, 11.922], [3.34, 4.148, 15.56], [7.292, 1.156, 8.127], [0.611, 5.776, 11.14], [5.41, 6.345, 5.991], [4.091, 7.177, 9.838], [6.736, 7.254, 5.682], [0.909, 8.393, 10.159], [0.376, 8.959, 7.732], [8.032, 5.595, 7.982], [9.531, 3.603, 8.543], [0.558, 3.048, 8.565], [3.46, 4.846, 8.563], [6.916, 9.828, 6.28], [6.254, 6.854, 15.522], [7.402, 9.914, 10.286], [0.179, 8.973, 6.134], [4.008, 6.889, 5.297], [3.392, 2.081, 8.585], [5.607, 4.732, 5.667], [1.037, 4.201, 11.33], [7.649, 8.38, 6.472], [3.836, 6.4, 8.441], [9.908, 4.815, 6.162], [5.872, 1.86, 6.018], [9.623, 9.476, 12.881], [5.21, 6.528, 7.59], [10.119, 8.055, 12.276], [10.08, 1.866, 12.847], [7.77, 8.082, 8.083], [5.356, 7.071, 10.864], [9.173, 6.981, 9.995], [9.162, 8.438, 5.835], [3.307, 0.58, 7.963], [7.891, 6.802, 9.047], [10.186, 0.353, 12.165], [10.392, 3.312, 12.096], [0.934, 4.253, 6.056], [2.546, 4.288, 11.953], [4.21, 3.451, 8.849], [8.202, 0.672, 9.54], [5.056, 3.603, 12.915], [0.742, 9.647, 9.12], [6.748, 9.75, 11.778], [0.987, 2.714, 5.435], [4.635, 3.58, 10.429], [1.383, 4.032, 7.586], [1.86, 5.415, 5.423], [4.829, 0.07, 7.711], [1.216, 3.269, 10.0], [8.116, 1.919, 10.547], [2.594, 0.757, 6.508], [7.766, 3.491, 6.503], [8.608, 1.897, 13.555], [0.278, 0.039, 5.627], [2.464, 6.873, 5.894], [5.763, 8.41, 11.682], [0.528, 1.597, 7.816], [10.48, 7.273, 10.886], [1.073, 1.298, 6.286], [7.499, 4.458, 13.812], [3.223, 2.591, 15.168], [8.675, 5.181, 18.545], [2.483, 8.531, 22.282], [1.012, 8.534, 20.889], [2.607, 10.0, 18.786], [8.983, 8.542, 20.682], [2.485, 1.529, 22.282], [9.292, 8.465, 18.465], [2.406, 3.474, 18.938], [10.179, 6.635, 18.988], [1.337, 10.282, 22.703], [8.212, 9.252, 16.898], [2.484, 5.027, 22.28], [10.401, 3.28, 21.167], [9.791, 3.426, 19.024], [7.738, 5.032, 22.266], [3.782, 6.78, 22.652], [5.147, 6.781, 21.176], [2.65, 1.505, 18.845], [3.781, 10.28, 22.657], [7.45, 1.356, 18.016], [2.238, 0.18, 15.537], [7.339, 4.154, 17.446], [8.984, 1.531, 20.684], [3.716, 5.3, 14.538], [1.016, 5.03, 20.884], [5.145, 10.281, 21.179], [3.741, 4.862, 18.623], [5.876, 9.793, 15.571], [3.08, 8.496, 16.47], [1.766, 4.304, 16.15], [3.729, 8.535, 20.696], [4.442, 4.232, 16.792], [2.371, 6.371, 18.101], [5.175, 3.425, 19.141], [4.232, 1.371, 17.557], [6.259, 8.532, 20.883], [5.148, 3.28, 21.176], [1.376, 2.06, 15.747], [9.493, 2.041, 16.237], [6.261, 1.529, 20.89], [0.694, 1.907, 13.979], [10.402, 6.781, 21.165], [3.357, 8.16, 18.539], [9.034, 6.784, 22.634], [6.591, 10.279, 22.701], [7.736, 8.532, 22.268], [8.987, 5.033, 20.681], [6.526, 8.115, 16.902], [1.337, 3.281, 22.703], [9.032, 10.284, 22.645], [3.733, 1.528, 20.696], [1.009, 1.527, 17.69], [1.17, 8.885, 15.54], [6.602, 2.224, 15.542], [7.739, 1.53, 22.272], [10.399, 10.284, 21.169], [3.781, 3.277, 22.652], [4.127, 10.226, 16.372], [9.415, 1.618, 18.302], [6.261, 5.032, 20.882], [6.592, 3.285, 22.697], [1.34, 6.778, 22.698], [4.766, 6.703, 19.061], [9.032, 3.283, 22.638], [0.857, 6.079, 16.762], [3.733, 5.027, 20.696], [6.011, 2.608, 17.447], [1.015, 1.532, 20.887], [6.593, 6.783, 22.696], [5.062, 9.127, 17.941], [6.068, 0.562, 12.364], [6.905, 2.549, 12.265], [5.722, 5.418, 14.168], [9.588, 5.177, 16.696], [9.973, 10.285, 19.062], [7.703, 7.078, 18.29], [8.328, 3.683, 15.501], [0.336, 8.253, 17.172], [1.182, 6.991, 15.07], [7.804, 0.419, 15.268]]}, "structure_after_r2SCAN": {"cell_angstrom": [10.5, 10.5, 28.0], "elements": "O O Si O Si O Si O O O O Si O Si O O Si O O O O O O Si O O O O Si O O O Si Si Si O O Si O O Si O Si O O Si Si O O Si O Si Si O Si Si O O O O O O O O O O O Si O O Si Si O O Hf Hf O O O Hf Hf O O O O Hf Hf O Hf O Hf Hf O O O O O O O Hf Hf O O O O O O O O O Hf Hf O O O Hf Hf O O Hf O Hf O O O O Hf O Hf Hf O Hf Hf O O O O O Hf O Hf O O O O Dy In O O O In O O Dy", "tags": "0000110011101101010100000011000010000101101100111010111101000110010010101112212211121221222121112122111121111221121212222122211122211222121212211111111111", "positions_angstrom": [[2.664, 7.051, 7.514], [5.564, 3.476, 7.985], [6.219, 0.589, 7.015], [2.446, 10.055, 8.925], [4.208, 4.253, 11.807], [9.834, -0.004, 9.426], [6.163, 3.412, 6.484], [1.375, 8.033, 5.481], [8.073, 9.326, 12.875], [6.666, 6.509, 10.04], [10.157, 9.366, 14.446], [8.824, 4.387, 7.302], [4.886, 5.813, 11.909], [3.486, 3.776, 15.502], [7.292, 1.156, 8.127], [0.649, 5.68, 11.094], [5.41, 6.345, 5.991], [4.107, 7.153, 9.852], [6.736, 7.254, 5.682], [0.938, 8.334, 10.135], [0.376, 8.959, 7.732], [8.032, 5.595, 7.982], [9.531, 3.603, 8.543], [0.558, 3.048, 8.565], [3.46, 4.846, 8.563], [6.916, 9.828, 6.28], [6.444, 6.573, 15.456], [7.43, 9.852, 10.276], [0.179, 8.973, 6.134], [4.008, 6.889, 5.297], [3.392, 2.081, 8.585], [5.607, 4.732, 5.667], [1.088, 4.115, 11.339], [7.649, 8.38, 6.472], [3.836, 6.4, 8.441], [9.908, 4.815, 6.162], [5.872, 1.86, 6.018], [9.72, 9.326, 12.867], [5.21, 6.528, 7.59], [10.203, 7.903, 12.27], [10.206, 1.709, 12.821], [7.77, 8.082, 8.083], [5.376, 7.01, 10.873], [9.204, 6.942, 9.976], [9.162, 8.438, 5.835], [3.307, 0.58, 7.963], [7.906, 6.798, 9.041], [10.285, 0.189, 12.139], [10.479, 3.192, 12.12], [0.934, 4.253, 6.056], [2.593, 4.212, 11.966], [4.21, 3.451, 8.849], [8.224, 0.621, 9.532], [5.131, 3.488, 12.861], [0.761, 9.615, 9.125], [6.819, 9.645, 11.78], [0.987, 2.714, 5.435], [4.642, 3.54, 10.409], [1.383, 4.032, 7.586], [1.86, 5.415, 5.423], [4.829, 0.07, 7.711], [1.241, 3.214, 9.992], [8.159, 1.844, 10.565], [2.594, 0.757, 6.508], [7.766, 3.491, 6.503], [8.758, 1.712, 13.569], [0.278, 0.039, 5.627], [2.464, 6.873, 5.894], [5.807, 8.332, 11.704], [0.528, 1.597, 7.816], [10.531, 7.182, 10.847], [1.073, 1.298, 6.286], [7.61, 4.189, 13.82], [3.389, 2.231, 15.067], [8.82, 4.754, 18.49], [2.598, 8.071, 22.225], [1.127, 8.074, 20.832], [2.753, 9.562, 18.758], [9.098, 8.082, 20.624], [2.6, 1.069, 22.225], [9.457, 8.04, 18.402], [2.522, 3.03, 18.902], [10.322, 6.195, 18.924], [1.452, 9.822, 22.646], [8.393, 8.886, 16.86], [2.599, 4.567, 22.223], [10.515, 2.82, 21.11], [9.912, 2.972, 18.958], [7.852, 4.572, 22.209], [3.897, 6.32, 22.595], [5.262, 6.321, 21.119], [2.791, 1.068, 18.784], [3.896, 9.82, 22.6], [7.6, 0.94, 17.864], [2.388, -0.214, 15.415], [7.464, 3.764, 17.408], [9.098, 1.071, 20.627], [3.83, 5.025, 14.585], [1.13, 4.57, 20.826], [5.26, 9.821, 21.122], [3.852, 4.422, 18.569], [6.039, 9.455, 15.558], [3.168, 8.097, 16.407], [1.917, 3.898, 16.107], [3.844, 8.075, 20.639], [4.586, 3.812, 16.741], [2.499, 5.938, 18.019], [5.292, 2.968, 19.081], [4.352, 0.949, 17.47], [6.374, 8.072, 20.826], [5.263, 2.82, 21.119], [1.556, 1.667, 15.666], [9.644, 1.644, 16.178], [6.376, 1.069, 20.833], [0.875, 1.71, 13.896], [10.517, 6.321, 21.108], [3.49, 7.722, 18.47], [9.149, 6.324, 22.577], [6.706, 9.819, 22.644], [7.851, 8.072, 22.211], [9.102, 4.573, 20.624], [6.709, 7.774, 16.871], [1.452, 2.821, 22.646], [9.147, 9.824, 22.588], [3.848, 1.068, 20.639], [1.163, 1.079, 17.609], [1.29, 8.49, 15.446], [6.738, 1.9, 15.453], [7.854, 1.07, 22.215], [10.514, 9.824, 21.112], [3.896, 2.817, 22.595], [4.254, 9.806, 16.295], [9.575, 1.176, 18.215], [6.376, 4.572, 20.825], [6.707, 2.825, 22.64], [1.454, 6.318, 22.64], [4.876, 6.253, 19.015], [9.147, 2.823, 22.58], [0.999, 5.684, 16.664], [3.848, 4.567, 20.639], [6.145, 2.211, 17.366], [1.13, 1.072, 20.83], [6.708, 6.323, 22.639], [5.176, 8.694, 17.874], [6.149, 0.436, 12.412], [7.008, 2.396, 12.335], [5.834, 5.145, 14.174], [9.738, 4.764, 16.637], [10.115, 9.848, 19.009], [7.86, 6.671, 18.219], [8.488, 3.318, 15.44], [0.478, 7.837, 17.084], [1.266, 6.61, 14.962], [7.96, 0.09, 15.256]]}, "notes_on_the_results": {"known_limit": "Where our DFT code holds a lanthanide's 4f shell in the core, it uses pslibrary's PAW files with an added f projector. That projector was set by agreement with VASP, so a repeat in VASP isn't wholly independent. "}, "run_times": ["melt and quench of 2 cells with the learned potential PET-MAD, 64 runs (154 atoms): 1,740 to 5,097 s each on 4 vCPUs (AMD EPYC, Intel Xeon).", "r²SCAN relaxation in our DFT code, 128 runs (154 atoms): 79 to 1,364 s each on 16 vCPUs (AMD EPYC, Intel Xeon).", "HSE06 single point in our DFT code, 4 runs (154 atoms): 399 to 471 s each on 16 vCPUs (AMD EPYC)."]}